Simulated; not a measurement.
{"formula": "Mg2Sn", "space_group": "Fm-3m", "property": "point defect", "of": {"defect": "B on Sn's site"}, "method": {"name": "r²SCAN supercell at one k-point, searched from several starting structures in PBEsol, corrected for its size, and set against HSE06's band edges", "program": "VASP 6.6.1, with our DFT code for the band edges and the permittivity, and pydefect 0.10.1 for the correction", "known_error": "Twenty-four acceptors' levels were 0.26 eV from measured ones on average, and mostly too deep; formation energies were 0.5 eV off for Schottky and Frenkel pairs, nearly all in halides, and a like calculation of neutral oxygen vacancies was 0.8 eV off."}, "notes": ["Charges from +1 to −1 were calculated, in a supercell of 48 atoms whose images lie 11.7 Å apart. There, at one mean-value k-point, away from Γ, VASP relaxed eight defect structures with PBEsol, and then, with r²SCAN, the best at each charge that the defect held. A relaxation stops, often at its first step in the second functional, once it is predicted to gain under 4 meV more in the first or 8 meV in the second, and that gain is counted. One that runs out of steps may have up to 50 meV left. The size correction (after Kumagai and Oba) uses a static permittivity of 22.", "Aligned by the mean electrostatic potential, HSE06's valence-band top lies 0.12 eV below r²SCAN's, and its conduction-band bottom 0.10 eV below r²SCAN's, whose gap is 0.17 eV with the supercell's settings. Unless it is said below, a deep level stays put while those edges move, so its depth changes by that edge's shift.", "Only the nearest neighbours are listed, so longer bonds may be left out.", "The values leave out spin–orbit coupling.", "The remaining notes are on the crystal's structure and ground state.", "With spin–orbit coupling a gap in r²SCAN is usually too narrow, so it needn't be nearer the real one than the gap without."], "caution": "The crystal's structure or ground state is in some doubt; see the notes after the results.", "structure": {"cell": {"a": 6.76}, "sites": [["Mg", "8c", 0.25, 0.25, 0.25], ["Sn", "4a", 0, 0, 0]], "relaxed_in": "r²SCAN", "starting_structure": "a measured one from the Crystallography Open Database"}, "values": {"host_band_gap_eV": 0.2, "stable_charges": [0, -1], "transition_levels": [{"charges": "0/-1", "above_valence_band_eV": 0.01, "below_conduction_band_eV": 0.18, "kind": "shallow acceptor"}], "formation_energy_with_fermi_level_at_valence_band_top_eV": {"0": 1.75, "-1": 1.77}, "formation_energy_with_fermi_level_in_mid_gap_eV": 1.67, "growth_for_these_energies": {"favours_the_defect": "most", "chemical_potentials_from_elements_at_0_K_eV": {"B": -0.27, "Sn": -0.78}, "in_equilibrium_with": ["elemental Mg", "solid MgB₂ from the Materials Project"]}}, "ground_state": {"method": "r²SCAN", "program": "our DFT code", "energy_above_hull_meV_per_atom": 0, "magnetic_order": "none"}, "notes_on_the_results": {"notes": ["The level (0/−1) is shallow: no deeper state of its hole was found by a search that began in PBEsol, and a hydrogen-like model with a calculated band mass of 0.5 free-electron masses binds it by roughly 0.014 eV.", "At a charge of −1, it has 8 Mg at 2.62 Å, where Sn had 8 Mg at 2.93 Å.", "The remaining notes are on the crystal's structure and ground state.", "In r²SCAN, a gap as narrow as this crystal's is often half the real one, or less."]}, "run_times": {"this_property": ["Our DFT code, r²SCAN single point (3 atoms, 5×5×5 k-mesh): 3 s on 4 vCPUs (Intel Xeon 6975P-C).", "Our DFT code, HSE06 single point with band energies (3 atoms, 6×6×6 k-mesh, bands at 2 k-points): 15 s on 16 vCPUs (Intel Xeon).", "Our DFT code, r²SCAN single point with band energies (3 atoms, 6×6×6 k-mesh, bands at 4 k-points): 3 s on 4 vCPUs (AMD EPYC).", "Our DFT code, r²SCAN DFPT Γ-point phonons, permittivity and Born charges with their ground state (3 atoms, 6×6×6 k-mesh, 9×9×9 k-mesh for the density and further k-points of its own for the field's response): 38 s on 4 vCPUs (AMD EPYC).", "pydefect, finite-size charge corrections, 7 runs: 2 to 3 s each on 4 vCPUs (AMD EPYC), summing to 18 s.", "Its runs, timed or not, include those on the perfect crystal, and any on an element, but not those behind its hull of competing phases."]}}